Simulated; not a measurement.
{"formula": "MgTiO3", "space_group": "R-3", "property": "an insulator's quasiparticle gap, with spin–orbit coupling", "method": {"name": "G₀W₀ with spin–orbit coupling, starting from the crystal as relaxed in r²SCAN", "program": "dft", "run_in": "G₀W₀ from r²SCAN", "as_run": ["G₀W₀ from r²SCAN, by the DFT code, on the structure that r²SCAN relaxed in the DFT code, with the screening's full dependence on frequency and without phonons."], "in_general": "One step of many-body perturbation theory corrects the band edges, usually r²SCAN's. With elements beyond Ni, each then moves as spin–orbit coupling moves it in r²SCAN. Excitons and phonons are left out. On 23 heavy-atom crystals it missed measured gaps by 0.2 eV on average and 0.9 at worst, mostly too wide. Beyond those, CsF's was 0.8 too narrow. Those tests extrapolated the basis, where this calculation takes the DFT code's correction for it, and their errors needn't hold where compact d or f levels form a band edge. The DFT code calculates the quasiparticle levels, and r²SCAN's with and without the coupling. Our own scripts extrapolate the first in k-points, apply the DFT code's correction for the incomplete basis, interpolate them onto the crystal's denser bands, and add the coupling's effect.", "caveats": ["No parameter was fitted to measurement, but r²SCAN is G₀W₀'s usual start here because it came nearest to measured gaps in tests, which may have included this crystal."]}, "notes": ["G₀W₀ from r²SCAN, by the DFT code, on the structure that r²SCAN relaxed in the DFT code, with the screening's full dependence on frequency and without phonons."], "caution": "Some of these results are doubtful; see the notes after them.", "structure": {"cell": {"a": 5.054, "c": 13.879}, "sites": [["Mg", "6c", 0, 0, 0.1454], ["Ti", "6c", 0, 0, 0.356], ["O", "18f", 0.0177, 0.3717, 0.92]], "relaxed_in": "r²SCAN", "starting_structure": "a measured one from the Crystallography Open Database"}, "values": {"band_gap_by_G₀W₀_in_eV": 5.73, "least_direct_gap_by_G₀W₀_in_eV": 5.73, "excess_of_the_least_direct_gap_over_the_band_gap_by_G₀W₀_in_eV": 0}, "notes_on_the_results": {"notes": ["Band gap by G₀W₀: 5.73 eV, direct, at a point near k = (0.45, −0.44, 0.26). Other k-points, in another valley or along a flat band, lie so near an edge in energy that whether the gap is direct is too close to tell. Taken at face value, the valence band is 0.01 eV lower at Γ than at a point near k = (0.45, −0.44, 0.26), and the conduction band is about as high at a point near k = (0.17, 0.33, 0.58) as at a point near k = (0.45, −0.44, 0.26). Here k is in the reciprocal axes of the conventional cell. No atom is heavy enough for spin–orbit coupling to matter, so it wasn't calculated.", "In r²SCAN, G₀W₀'s two edge states lie 4.07 eV apart. With bare exact exchange in place of r²SCAN's exchange and correlation they would lie 16.4 eV apart, so screening takes back 10.7 eV. The quasiparticles' weights Z are 0.76 at the top and 0.75 at the bottom.", "Convergence: 64 k-points, with the screening and the empty bands cut off at 100 eV, give an unconverged 5.80 eV between the final edge states. Extrapolating the mesh, from 27 and 64 points, changes that by −0.01 eV. The DFT code's own correction for the incomplete basis, taken from two further runs on that finer mesh, one without it and one with it and with the program's own choice of bands and screening cutoff, changes those states' separation by −0.07 eV. An edge lies between the mesh's points, where the correction is interpolated. The numerical error is about ±0.25 eV, mostly from the basis. That error's share from the basis isn't measured for this crystal, but is taken as 40% of the correction, and at least 0.25 eV.", "The compact d levels of Ti converge very slowly with the basis in GW, so where they form a band edge, the gap rests on the DFT code's correction for that basis, and may be off by a few tenths of an eV. But its accuracy isn't established for Ti, where the error may be larger."], "on_the_method": {"caveats": ["The compact d levels of Ti converge very slowly with the basis in GW, so where they form a band edge, the gap rests on the DFT code's correction for that basis, and may be off by a few tenths of an eV. But its accuracy isn't established for Ti, where the error may be larger.", "An edge lies between the mesh's points, where the correction is interpolated. The numerical error is about ±0.25 eV, mostly from the basis. That error's share from the basis isn't measured for this crystal, but is taken as 40% of the correction, and at least 0.25 eV."], "uncertainty_of_the_calculation": {"band gap": "0.25 eV"}}}, "run_times": {"this_calculation": ["G₀W₀@r²SCAN quasiparticle energies with their ground state, 2 runs (10 atoms, 272 bands, 100 eV screening cutoff): 74 s (3×3×3 k-mesh) and 5.7 min (4×4×4 k-mesh) on 4 vCPUs (Intel Xeon).", "G₀W₀@r²SCAN quasiparticle energies without the basis correction, with their ground state (10 atoms, 4×4×4 k-mesh, 272 bands, 100 eV screening cutoff): 42 s on 4 vCPUs (Intel Xeon).", "G₀W₀@r²SCAN quasiparticle energies with the basis correction, with their ground state (10 atoms, 4×4×4 k-mesh, 209 bands, 101 eV screening cutoff): 41 s on 4 vCPUs (Intel Xeon).", "r²SCAN single point with band energies (10 atoms, 98 k-points, bands at 5 k-points): 3 s on 4 vCPUs (Intel Xeon).", "Together these used 33 vCPU-minutes."]}}